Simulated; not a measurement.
{"formula": "CaMgSi2O6", "space_group": "C2/c", "property": "Seebeck coefficient against doping and temperature", "of": {"carriers": "holes"}, "method": {"name": "Boltzmann equation at a constant relaxation time, on r²SCAN's bands with spin–orbit coupling", "program": "The DFT code and BoltzTraP2 26.3.1", "known_error": "In our only tests with gaps over 1 eV in r²SCAN, on three oxides and TiCoSb, whose gaps reach 2.2 eV, it fell short of all 14 measured coefficients, typically by a third."}, "notes": ["BoltzTraP2 interpolated the bands from 151 k-points that symmetry leaves distinct, and misses further points near the edges by about 1 meV.", "Each mass is that of one parabolic band with as many holes and the same conductivity or Seebeck coefficient.", "The values without an axis are for grains of all orientations side by side. In so low a symmetry the axes are the conductivity's principal ones, which are found anew at each doping and temperature.", "While one sign of carrier conducts, the coefficient depends on how the relaxation time changes with energy, and not on its length. The second set of values has scattering in proportion to the density of states, which in doped crystals missed measurements by more, nearly always falling short, and sometimes had the wrong sign.", "Doping only moves the Fermi level in the static crystal's bands, which is crude at 10²¹ per cm³. Phonon drag and polarons are left out, and whether the crystal can be so doped or so heated isn't calculated.", "The remaining notes are on the crystal's structure and ground state.", "The gap in r²SCAN is typically 20 to 30% too narrow, by our tests."], "caution": "Some of these results are doubtful; see the notes after them.", "values": {"net_doping_per_cm3": [1e+18, 1e+19, 1e+20, 1e+21], "seebeck_coefficient_microvolt_per_K": {"300 K": [768, 570, 372, 182], "600 K": [840, 641, 443, 246], "900 K": [877, 679, 481, 283]}, "seebeck_coefficient_with_scattering_by_density_of_states_microvolt_per_K": {"300 K": [686, 488, 293, 123], "600 K": [794, 596, 399, 207], "900 K": [849, 650, 452, 257]}, "seebeck_coefficient_by_axis_microvolt_per_K": {"best conducting": {"300 K": [747, 549, 352, 163], "600 K": [826, 628, 430, 235], "900 K": [872, 674, 476, 279]}, "second": {"300 K": [789, 591, 393, 202], "600 K": [856, 657, 459, 261], "900 K": [882, 684, 486, 286]}, "third": {"300 K": [801, 603, 404, 205], "600 K": [848, 649, 451, 252], "900 K": [881, 683, 484, 286]}}, "conductivity_over_relaxation_time_1e18_per_ohm_m_s": {"300 K": [0.004, 0.04, 0.39, 3.5], "600 K": [0.0025, 0.025, 0.25, 2.4], "900 K": [0.0019, 0.019, 0.19, 1.8]}, "conductivity_over_relaxation_time_by_axis_1e18_per_ohm_m_s": {"best conducting": {"300 K": [0.0067, 0.067, 0.66, 5.5], "600 K": [0.0037, 0.037, 0.36, 3.4], "900 K": [0.0026, 0.026, 0.26, 2.5]}, "second": {"300 K": [0.0028, 0.028, 0.28, 2.6], "600 K": [0.0021, 0.021, 0.21, 2.0], "900 K": [0.0017, 0.017, 0.17, 1.6]}, "third": {"300 K": [0.0024, 0.024, 0.24, 2.4], "600 K": [0.0018, 0.018, 0.18, 1.7], "900 K": [0.0014, 0.014, 0.14, 1.3]}}, "fermi_level_below_the_valence_band_top_eV": {"300 K": [-0.17, -0.11, -0.05, 0.02], "600 K": [-0.4, -0.28, -0.16, -0.04], "900 K": [-0.65, -0.48, -0.3, -0.11]}, "conductivity_mass_in_electron_masses": {"300 K": [7.0, 7.1, 7.2, 8.1], "600 K": [11, 11, 11, 12], "900 K": [15, 15, 15, 16]}, "seebeck_mass_in_electron_masses": {"300 K": [8.4, 8.4, 8.4, 8.2], "600 K": [7.3, 7.3, 7.3, 7.1], "900 K": [6.5, 6.5, 6.5, 6.4]}, "highest_power_factor_over_relaxation_time_1e10_W_per_m_K2_s": {"300 K": 12, "600 K": 14, "900 K": 14}, "doping_at_that_power_factor_per_cm3": {"300 K": 1e+21, "600 K": 1e+21, "900 K": 1e+21}, "seebeck_coefficient_at_that_power_factor_microvolt_per_K": {"300 K": 182, "600 K": 246, "900 K": 283}, "gap_of_these_bands_eV": 5.37}, "structure": {"cell": {"a": 10.012, "b": 9.699, "c": 5.505, "beta": 110.84}, "sites": [["Ca", "4e", 0, 0.107, 0.25], ["Mg", "4e", 0, 0.7601, 0.25], ["Si", "8f", 0.1996, 0.417, 0.1987], ["O", "8f", 0.1143, 0.2751, 0.1114], ["O", "8f", 0.1272, 0.096, 0.6861], ["O", "8f", 0.1547, 0.4882, 0.4315]], "relaxed_in": "r²SCAN", "starting_structure": "a calculated one from the Materials Project"}, "ground_state": {"method": "r²SCAN", "program": "dft", "energy_above_hull_meV_per_atom": 80, "magnetic_order": "none"}, "notes_on_the_results": {"notes": ["The holes are so heavy that they may hop rather than move in bands, which the calculation assumes.", "The bands have a gap of 5.37 eV, against a gap of 5.37 eV without spin–orbit coupling.", "Within 0.3 eV of their top, the valence bands have maxima at Γ (one valley), at a point near k = (0.23, 0, 0.42) (2 valleys, 0.02 eV lower), at the zone-boundary point k = (0, 0, 0.5) (one valley, 0.04 eV lower), at the zone-boundary point k = (0, 1, 0) (one valley, 0.08 eV lower) and further off at other points. Here k is in the reciprocal axes of the conventional cell. Valleys with a barrier of under 15 meV between them count as one.", "The highest power factor is sought among the dopings of 10¹⁷ to 10²¹ per cm³ that give the coefficient the carriers' own sign, and leave the Fermi level within 0.5 eV of the gap. At 300, 600 and 900 K it is still rising at one of those limits.", "The remaining notes are on the crystal's structure and ground state.", "The crystal lies 80 meV per atom above another structure of this formula, a measured one (COD 1000007) in space group C2/c too but with its atoms arranged differently."]}, "run_times": {"this_property": ["r²SCAN+SOC single point with band energies, 3 runs (20 atoms, 36 k-points): from 24 s (bands at 40 k-points) to 33 s (bands at 88 k-points) on 16 vCPUs (AMD EPYC), summing to 82 s.", "BoltzTraP2, band interpolation and Boltzmann transport (20 atoms, 13 bands, 151 irreducible k-points): 7 s on 4 vCPUs (AMD EPYC).", "BoltzTraP2, band interpolation and search for valleys (20 atoms, 13 bands, 151 irreducible k-points): 3 s on 4 vCPUs (AMD EPYC).", "Together these used 23 vCPU-minutes."]}}